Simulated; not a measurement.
{"formula": "Hf4Ru5Al", "space_group": "P4/mmm", "property": "electric field gradients and quadrupole couplings", "method": {"name": "r²SCAN", "program": "dft", "known_error": "In our tests on 74 crystals, 83 quadrupole couplings of various elements lay typically 10% from the measured ones, and within 25% four times in five, though small ones can be far off."}, "notes": ["The gradients are for atoms at rest. Vzz is the tensor's principal value of largest size. A coupling is the size of eQVzz/h, for the isotope's tabulated quadrupole moment Q (Stone, IAEA, INDC(NDS)-0833, 2021). A site's number counts its element's sites in the structure's order.", "Spin–orbit coupling is left out, which can move the gradients at and beside Hf. In our tests it moved some heavy elements' by next to nothing, and Bi's in Bi₂Se₃ by over half."], "values": {"sites": {"Hf1": {"Vzz_1e21_V_per_m2": null}, "Hf2": {"Vzz_1e21_V_per_m2": 0.91, "asymmetry": 0.0, "isotope": "177Hf", "quadrupole_coupling_size_MHz": 74.1, "highest_NQR_line_MHz": 15.9}, "Ru1": {"Vzz_1e21_V_per_m2": null}, "Ru2": {"Vzz_1e21_V_per_m2": 0.61, "asymmetry": 0.0, "isotope": "101Ru", "quadrupole_coupling_size_MHz": 6.76, "highest_NQR_line_MHz": 2.03}, "Ru3": {"Vzz_1e21_V_per_m2": -5.94, "asymmetry": 0.0, "isotope": "101Ru", "quadrupole_coupling_size_MHz": 66.1, "highest_NQR_line_MHz": 19.8}, "Al": {"Vzz_1e21_V_per_m2": -1.24, "asymmetry": 0.0, "Vzz_axis": "along c (towards a neighbouring Hf)", "isotope": "27Al", "quadrupole_coupling_size_MHz": 4.41, "highest_NQR_line_MHz": 1.32}}}, "structure": {"cell": {"a": 3.201, "c": 15.795}, "sites": [["Hf", "2g", 0, 0, 0.1036], ["Hf", "2g", 0, 0, 0.3106], ["Ru", "1c", 0.5, 0.5, 0], ["Ru", "2h", 0.5, 0.5, 0.2039], ["Ru", "2h", 0.5, 0.5, 0.4083], ["Al", "1b", 0, 0, 0.5]], "relaxed_in": "r²SCAN", "starting_structure": "a calculated one from the Open Quantum Materials Database"}, "ground_state": {"method": "r²SCAN", "program": "dft", "energy_above_hull_meV_per_atom": 10, "magnetic_order": "none"}, "notes_on_the_results": {"notes": ["In 10²¹ V/m², Vzz comes out as +0.73 (asymmetry 0.00) at Hf1 and +0.02 (asymmetry 0.00) at Ru1. That isn't given as a value, since it changes much with the k-points.", "By Löwdin's projections, Al's p orbital along the axis of Vzz holds 0.82 electrons, and the two across it 0.70 each on average. These counts move charge from anions to cations, so they compare only between sites with like neighbours, and to about 0.03 electron. In our tests an imbalance of under 0.2 electron followed the gradient poorly.", "At Hf2, Ru2 and Ru3, a coarser mesh of k-points may change the gradient by up to a quarter, or by 0.04 × 10²¹ V/m² where it is small."]}, "run_times": {"this_property": ["r²SCAN single point with electric field gradients (10 atoms, 2,592 k-points): 24 s on 16 vCPUs (AMD EPYC).", "r²SCAN single point with electric field gradients (10 atoms, 1,176 k-points): 41 s on 4 vCPUs (AMD EPYC).", "r²SCAN single point (10 atoms, 512 k-points): 28 s on 4 vCPUs (AMD EPYC).", "Together these used 11 vCPU-minutes."]}}